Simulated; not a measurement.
{"property": "XPS core-level shifts at a defect", "host": "bixbyite In₂O₃", "formula": "In2O3", "space_group": "Ia-3", "defect": "Mo on a site of In next to a vacancy of In", "symbol": "Mo_In–v_In(0)", "charge": 0, "series": ["Core-level shifts of the host's atoms around a guest on a site of In next to a vacancy of In in bixbyite In₂O₃"], "method": "Every value is calculated by DFT, and not measured, in the plane-wave PAW program VASP 6.6.1. The cell has 160 sites, on a lattice from r²SCAN in our DFT code, with one mean-value k-point, a cutoff of 410 eV and the PAW files In_d, Mo_sv and O. The start is the lowest state of this charge in an earlier search of many sites, shapes and spins, in r²SCAN and HSE06. Its relaxation is in the meta-GGA r²SCAN, as a closed shell. That state's bonds, charges and core levels are used to choose at most three atoms, within 5.5 Å of the defect. On that structure, r²SCAN, the screened hybrid HSE06 and the GGA PBEsol give each one's binding energy as the difference of two total energies (ΔSCF), without and with a whole core hole. Its electron leaves the cell, the valence electrons relax, and the atoms and the other core electrons are held. The hole has no spin, and there is no spin–orbit coupling. Such an energy holds a constant of the PAW file, so only its shift is given, from a reference in the same supercell. Our own code aligns each cell with the perfect one by its far atoms' core levels, and takes out the potential of a charged defect's images, as Kumagai and Oba's point charges (Phys. Rev. B 89, 195205) in the crystal's calculated static permittivity. Bader charges are from critic2, with the smooth valence density summed in the whole density's basins, so they can differ from all-electron ones. The warm-ups start from neutral atoms' density, which in a charged cell draws a harmless warning from VASP's mixer (BRMIX).", "definitions": "A positive shift is to a higher binding energy. It's that between two peaks of one sample, with one Fermi level, in the limit of few defects. A defect that moves the Fermi level also moves all the peaks together, which isn't counted. A charged defect's own potential is counted, with no screening by free carriers or by a nearby defect of the other sign. The initial-state part is from the Kohn–Sham core level in the ground state, and the screening part is the rest, which is negative where the electrons screen the hole better than at the reference. The final state is the one that an SCF with a closed shell reached, and there are no satellites, widths or intensities. Few atoms lie beside a dilute defect, so a shift doesn't show that its peak could be seen. A small v is a vacancy.", "lab_check": "This method missed its lab check, whose mark was a mean miss of 25%. On 36 shifts of a host's atom with one or two known bonds changed, r²SCAN's mean miss was 0.63 eV, or 56% of the measured shifts' mean size (59% in HSE06 and 52% in PBEsol). Of the 34 that were measured at 0.3 eV or more, it gave 33 the right sign and 1 almost no shift, but it gave the smaller shift of Si–H in silicon the wrong sign. All are lines of O, C, Si, Ge or As, so no metal's line was checked, and none was measured at a lone defect in a bulk crystal. They are of the same bond at a surface, at an interface or in a film, where its strain, screening and charge differ. Our shift was too large in 13 of the 14 where our defect was charged (mostly O–H), and too small in 15 of the 22 where it was neutral. On 6 shifts between two forms of a guest, mostly in heavily doped or implanted samples, r²SCAN's mean miss was 2.55 eV (89%), with every sign right. Most of that miss is from two shifts in SiO₂ between forms of opposite charge, which it made about 2.5 times too large.", "known_error": "In our tests in r²SCAN, a cell about twice as large moved 35 shifts at 16 charged defects by a mean 0.02 eV (1.5% of their mean size) and at most 0.08, and 12 shifts at 6 neutral ones by a mean 0.04 eV (6%) and at most 0.15, at a deep defect in silicon. A cutoff of 600 eV with harder PAW files for the light elements moved 20 shifts by a mean 0.01 eV (0.7%). Like atoms' core levels in the perfect cells differ by up to 0.04 eV, and mostly by under 0.01, so a shift of under 0.1 eV means little. Searching 61 defects again, with three times the random moves, found a lower state at 7 of their 183 stable charges (4%).", "notes": ["In our test on one pair of gas molecules, the frozen core of this PAW file for Mo made the Mo 3d shift 7% larger than all-electron ΔSCF's in PySCF."], "lines": [{"line": "Mo 3d", "atom": "Mo1", "which": "the defect's own Mo", "neighbours_in_r²SCAN": "6 O at 1.78 to 2.19 Å", "Bader_charge_in_r²SCAN_e": 2.77, "against": "the line of Mo_In(+3) in the same crystal", "no_value": {"r²SCAN": "With the core hole, the electrons didn't pass our tests of convergence."}}, {"line": "O 1s", "atom": "O2", "which": "the O whose bonds the defect changes most, or one of several such, which is on or near a site of its own, 1.8 Å from the nearest part of the defect", "neighbours_in_r²SCAN": "1 Mo at 1.78 Å and 1 In at 2.29 Å", "Bader_charge_in_r²SCAN_e": -1.01, "against": "the line of O in the perfect crystal", "shift_eV": {"r²SCAN": 0.94, "HSE06": 1.04, "PBEsol": 0.82}, "agreement_between_methods": "The three methods agree on the sign. They span 0.22 eV, or 24% of their mean size.", "parts_in_r²SCAN_eV": {"initial_state": 1.3, "screening": -0.36}, "alignment_and_images_included_in_r²SCAN_eV": -0.16, "reference_sites_in_r²SCAN": [{"neighbours": "4 In at 2.13 to 2.23 Å", "Bader_charge_e": -1.29}]}, {"line": "In 3d", "atom": "In16", "which": "the In whose bonds the defect changes most, or one of several such, which is on or near a site of its own, 3.4 Å from the nearest part of the defect", "neighbours_in_r²SCAN": "6 O at 2.09 to 2.62 Å", "Bader_charge_in_r²SCAN_e": 1.92, "against": "the line of In on the same kind of site in the perfect crystal", "shift_eV": {"r²SCAN": 0.03, "HSE06": 0.05, "PBEsol": 0.03}, "shift_from_the_mean_line_of_all_its_sites_eV": {"r²SCAN": 0.04, "HSE06": 0.06, "PBEsol": 0.04}, "agreement_between_methods": "The three methods agree that it's within 0.1 eV of zero. They span 0.02 eV.", "parts_in_r²SCAN_eV": {"initial_state": 0.07, "screening": -0.04}, "alignment_and_images_included_in_r²SCAN_eV": -0.16, "reference_sites_in_r²SCAN": [{"share": 0.25, "neighbours": "6 O at 2.18 Å", "Bader_charge_e": 1.94, "shift_from_the_mean_eV": -0.04}, {"is_this_atom's": true, "share": 0.75, "neighbours": "6 O at 2.13 to 2.23 Å", "Bader_charge_e": 1.93, "shift_from_the_mean_eV": 0.01}]}], "structure_in_r²SCAN": {"shape": "One Mo lies on a 6-fold site of In, with 6 O at 1.78 to 2.19 Å. A 6-fold site of In is empty, 3.38 Å from the Mo. The empty site of In is of kind 1 of 2, which has 6 O at 2.18 Å in the perfect crystal. The site of In that holds Mo is of kind 2 of 2, which has 6 O at 2.13 to 2.23 Å in the perfect crystal.", "largest_force_eV_per_Å": 0.04, "nearest_and_most_shifted_atoms": {"columns": "atom, x, y and z (Å from the defect's middle), Bader charge (e), and initial-state shift (eV; In 3d, Mo 3d and O 1s) from its own site in the perfect crystal, or for one of the defect's own atoms from its reference", "rows": ["Mo1 1.132 -0.035 -1.252 +2.77 -1.12", "O2 0.703 1.201 -0.049 -1.01 +1.30", "O3 2.646 -0.736 -0.385 -1.15 +0.97", "O4 0.235 -1.467 -0.334 -1.14 +0.61", "O5 2.486 0.820 -2.374 -1.20 +0.73", "O6 0.446 -1.109 -2.787 -1.21 +0.71", "O7 -0.085 1.369 -2.416 -1.25 +0.40", "O8 -2.537 1.139 -0.313 -1.24 -0.80", "O9 0.310 -1.105 2.814 -1.24 -0.81", "O10 -2.712 -1.417 2.399 -1.25 -1.14", "O11 -2.274 1.644 2.716 -1.25 -1.11", "In12 -3.285 0.071 3.741 +1.94 -0.61", "In13 -3.631 2.190 1.237 +1.94 -0.53", "In14 -1.182 -2.464 3.434 +1.93 -0.51", "In15 -1.193 2.542 -0.970 +1.92 +0.05", "In16 1.372 -2.191 1.380 +1.92 +0.07"]}, "references": {"Mo_In(+3)": "One Mo lies on a 6-fold site of In, with 6 O at 1.85 to 2.17 Å. The site of In that holds Mo is of kind 2 of 2, which has 6 O at 2.13 to 2.23 Å in the perfect crystal."}, "primitive_cell_Å": ["5.0785 5.0785 5.0785", "5.0785 -5.0785 -5.0785", "-5.0785 5.0785 -5.0785"], "supercell_matrix": [[-1, 1, 0], [-1, -1, -2], [-1, -2, -1]], "nearest_image_Å": 14.4}, "run_times": ["r²SCAN relaxation in VASP, with core levels and a triplet's single point, 2 runs (159 to 160 atoms): 1,248 to 2,588 s each on 16 vCPUs (AMD EPYC).", "r²SCAN relaxation of the perfect cell in VASP, with core levels and Bader charges (160 atoms): 545 s on 16 vCPUs (AMD EPYC).", "r²SCAN single point in VASP, and its Bader charges in critic2, 3 runs (159 to 160 atoms): 456 to 965 s each on 16 vCPUs (AMD EPYC, Intel Xeon).", "r²SCAN single points without a core hole and with each, in VASP, from a semilocal warm-up, 4 runs (159 to 160 atoms): 1,409 to 6,427 s each on 16 vCPUs (AMD EPYC, Intel Xeon).", "HSE06 single point without a core hole, in VASP, from a semilocal warm-up, 2 runs (159 to 160 atoms): 1,614 to 3,028 s each on 16 vCPUs (AMD EPYC, Intel Xeon).", "HSE06 single point with a core hole, in VASP, from a semilocal warm-up, 5 runs (159 to 160 atoms): 1,408 to 2,764 s each on 16 vCPUs (AMD EPYC, Intel Xeon).", "PBEsol single points without a core hole and with each, in VASP, from a semilocal warm-up, 3 runs (159 to 160 atoms): 446 to 1,930 s each on 16 vCPUs (AMD EPYC).", "PBEsol single point without a core hole, in VASP, from a semilocal warm-up (160 atoms): 215 s on 16 vCPUs (AMD EPYC)."]}